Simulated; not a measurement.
{"formula": "K3Mn2F7", "space_group": "I4/mmm", "property": "orbital make-up of the electronic states", "method": {"name": "r²SCAN+U (U = 1.7 eV on Mn), with Löwdin's projections of the states", "program": "our DFT code", "known_error": "In our tests on eleven compounds of Cr to Ni, VASP's U, which acts on other orbitals than our DFT code's, gave the d states 1 to 9 points more of the valence edge, in one made the lowest empty state another band's, and moved the d states' centre up by up to 0.4 eV and the anion's p down by up to 0.6 in the five where those were compared, while another choice of orbitals often changes a share by 10 to 60% of itself."}, "notes": ["Our DFT code projects the states on free atoms' orbitals, made orthogonal by Löwdin's method, and our own script averages over energy, so counts and shares are approximate.", "A shell's centre is the mean energy of the middle 80% of its filled states, over all its element's atoms, and its marks are the means around their 10% and 90% points. Its count includes its share of the bonds, so a formally empty shell has one too.", "What a shell has below the lowest energy that is counted, as in the 2s bands of N, O and F, is left out, so its count can be short.", "Energies are from the valence-band top, and states are counted down to −12 eV, or −17 for K 3p. A shell may have gaps between its marks, so its centre is a mean and needn't be a level. Weight in a distant band can pull a mark far out, and the centre too.", "The U lowers the filled states of the shell that it acts on and raises the empty ones, so these figures depend on its size.", "The shares of the highest filled and the lowest empty state are means over any states that are degenerate with them. Those within 0.3 eV can differ, since a flatter band nearby can outweigh that state.", "The remaining notes are on the crystal's structure and ground state.", "In our tests on five chlorides and bromides, the gap in r²SCAN with a U was up to 1.5 eV too narrow. We have tested no fluoride, whose gap may be several eV too narrow.", "r²SCAN+U can choose the wrong magnetic order, or give one to a crystal that really has none."], "caution": "Some of these results are doubtful; see the notes after them.", "values": {"filled_shells": {"K 3p": {"electrons_per_atom": 6.0, "centre_eV": -12.67, "lower_mark_eV": -12.8, "upper_mark_eV": -12.6}, "Mn 3d": {"electrons_per_atom": 5.2, "centre_eV": -1.67, "lower_mark_eV": -5.1, "upper_mark_eV": -0.1}, "F 2p": {"electrons_per_atom": 5.8, "centre_eV": -4.12, "lower_mark_eV": -5.5, "upper_mark_eV": -2.9}}, "shares_within_0.3_eV_of_the_valence_band_top_percent": {"Mn 3d": 73, "F 2p": 24, "the rest": 3}, "shares_within_0.3_eV_of_the_conduction_band_bottom_percent": {"F 2p": 2, "the rest": 98}, "shares_of_the_highest_filled_state_percent": {"Mn 3d": 70, "F 2p": 28, "the rest": 2}, "shares_of_the_lowest_empty_state_percent": {"the rest": 100}}, "structure": {"cell": {"a": 4.189, "c": 21.516}, "sites": [["K", "2a", 0, 0, 0], ["K", "4e", 0, 0, 0.1849], ["Mn", "4e", 0, 0, 0.4017], ["F", "2b", 0, 0, 0.5], ["F", "4e", 0, 0, 0.3046], ["F", "8g", 0, 0.5, 0.0962]], "relaxed_in": "r²SCAN+U (U = 1.7 eV on Mn)", "starting_structure": "a calculated one from the Materials Project"}, "ground_state": {"method": "r²SCAN+U", "program": "our DFT code", "energy_above_hull_meV_per_atom": 0, "magnetic_order": "antiferromagnetic"}, "notes_on_the_results": {"notes": ["The highest energy at which K 3p holds most of the states is −12.50 eV, and the next band begins 6.00 eV above that.", "The rest of the states lies in shells that aren't named, such as most elements' outer s, or in no orbital, as between the atoms. At the conduction-band bottom it is so large that the named shells are a poor description. Most metals' empty p shells aren't projected on, so their neighbours' counts and shares take in part of that weight."]}, "run_times": {"this_property": ["Our DFT code, r²SCAN+U single point with density of states (24 atoms, 5×5×5 k-mesh, 10×10×10 k-mesh for the density of states, spin-polarised): 99 s on 16 vCPUs (AMD EPYC)."]}}